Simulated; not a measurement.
{"formula": "Cu3OF5", "space_group": "P2_1", "property": "Bader charges", "method": {"name": "r²SCAN, with Bader's analysis of the density", "program": "our DFT code", "known_error": "In our tests on over 100 crystals, our DFT code's and VASP's mean charges of an element differed by 0.01 e in the median, and by about 0.3 e at most, in perchlorates, where our DFT code's match a calculation with all the electrons."}, "notes": ["Sites are numbered by element in the order of the structure's list, and are given only where an element's atoms differ by 0.05 e or more.", "A Bader charge is not an oxidation state: in a salt it's usually smaller, and in an alloy it also counts how the atoms share the space.", "Our own script averages the atoms' charges, and gives any maximum of the density on a bond between two like atoms of a non-metal or metalloid to those atoms.", "Electrons between the atoms, as in an electride, count as an atom's unless the density has a maximum there.", "The remaining notes are on the crystal's structure and ground state.", "Without a U, r²SCAN can turn an insulating oxide or halide with moments into a metal.", "r²SCAN can give a metal moments that are too large, or that the real one lacks, and can choose the wrong order."], "caution": "The crystal's structure or ground state is in some doubt; see the notes after the results.", "values": {"mean_charges_e": {"Cu": 1.48, "O": -0.94, "F": -0.7}, "charges_of_unlike_sites_e": {"Cu1": 1.49, "Cu2": 1.54, "Cu3": 1.42}, "mean_basin_volumes_Å3": {"Cu": 8.4, "O": 12.5, "F": 11.8}}, "structure": {"cell": {"a": 5.408, "b": 4.54, "c": 7.877, "beta": 87.54}, "sites": [["Cu", "2a", 0.0677, 0.0079, 0.1706], ["Cu", "2a", 0.2493, 0.5, 0.5156], ["Cu", "2a", 0.416, 0.0393, 0.8288], ["O", "2a", 0.2212, 0.3274, 0.7372], ["F", "2a", 0.0444, 0.218, 0.4045], ["F", "2a", 0.1238, 0.8227, 0.9331], ["F", "2a", 0.277, 0.715, 0.2779], ["F", "2a", 0.372, 0.23, 0.0871], ["F", "2a", 0.4621, 0.8136, 0.5868]], "relaxed_in": "r²SCAN", "starting_structure": "a calculated one from the Materials Project"}, "ground_state": {"method": "r²SCAN", "program": "our DFT code", "energy_above_hull_meV_per_atom": 77, "magnetic_order": "ferrimagnetic", "kind_of_order_is_decided_in_this_method": false}, "notes_on_the_results": {"notes": ["The remaining notes are on the crystal's structure and ground state.", "Another structure of this formula, one from the Materials Project in space group P-1, lies 6 meV per atom below the crystal.", "The magnetic order is undecided, since the lowest states are too close to rank with confidence.", "The gap depends on the order: in r²SCAN and on the same k-points, another state, with opposed spins and no net moment, has a gap of 0.21 eV."]}, "run_times": {"this_property": ["Our DFT code, r²SCAN single point with Bader charges (18 atoms, 512 k-points, spin-polarised): 3.5 min on 16 vCPUs (Intel Xeon)."]}}